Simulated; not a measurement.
{"formula": "Co4Ir", "space_group": "Imma", "property": "plasma frequency and Fermi velocity", "method": {"name": "r²SCAN", "program": "The DFT code and BoltzTraP2 26.3.1", "known_error": "In our tests on 28 metals, its plasma frequencies missed the measured ones by 13% in the median and were mostly too high, most of all in the magnets Fe and FeSn, at 1.7 and 2.6 times the measured."}, "notes": ["BoltzTraP2 interpolated the bands from 766 irreducible k-points. The sums over the Fermi surface are at 300 K, without spin–orbit coupling. The plasma frequency is Drude's, unscreened. All electrons are taken to have one mean free path λ, which isn't calculated. Correlations that make electrons heavier are left out.", "These are the figures of the magnetic order that is given, and can change much with that order.", "The remaining notes are on the crystal's structure and ground state.", "Another structure of this formula, one from Alexandria in space group I4/m, lies 20 meV per atom below the crystal.", "r²SCAN puts the magnetic metals Cr, Fe and Co too low in energy beside many of their compounds, so one that has been made can seem unstable, most of all where that element is among its competing phases.", "The magnetic orders were compared without spin–orbit coupling, which is strong on Ir, and can change which is lowest.", "r²SCAN can give a metal moments that are too large, or that the real one lacks, and can choose the wrong order."], "values": {"plasma_frequency_eV": 4.67, "rms_fermi_velocity_1e5_m_per_s": 3.9, "resistivity_times_mean_free_path_1e-16_ohm_m2": 11.2, "lowest_plasma_frequency_eV": 4.57, "highest_plasma_frequency_eV": 4.81, "resistivity_times_mean_free_path_along_best_axis_1e-16_ohm_m2": 10.2, "resistivity_times_mean_free_path_along_worst_axis_1e-16_ohm_m2": 11.9, "spin_polarisation_of_current_percent": 48}, "structure": {"cell": {"a": 3.903, "b": 5.026, "c": 11.896}, "sites": [["Co", "4a", 0, 0, 0], ["Co", "4e", 0, 0.25, 0.3885], ["Co", "8h", 0, 0.0083, 0.2006], ["Ir", "4e", 0, 0.25, 0.6032]], "relaxed_in": "r²SCAN", "starting_structure": "a calculated one from the Alexandria database"}, "ground_state": {"method": "r²SCAN", "program": "dft", "energy_above_hull_meV_per_atom": 43, "magnetic_order": "ferromagnetic"}, "notes_on_the_results": {"notes": ["The plasma frequency is 4.81 eV along b, 4.64 along a and 4.57 along c, with a root mean square of 4.67.", "The resistivity times λ is 10.2 × 10⁻¹⁶ Ω m² along a, 11.5 along c and 11.9 along b, with a harmonic mean of 11.2.", "The mean plasma frequency is 4.02 eV for the majority spin and 2.38 eV for the minority spin, which add in squares. In these sums the two spins have 0.12 and 0.52 states per eV and atom, with root-mean-square velocities of 7.83 and 2.20 × 10⁵ m/s. With one relaxation time, the current's spin polarisation is 48%, in favour of the majority spin."]}, "run_times": {"this_property": ["r²SCAN single point with band energies, 7 runs (10 atoms, 960 k-points, spin-polarised): from 22 s (bands at 112 k-points) to 46 s (bands at 256 k-points) on 16 vCPUs (AMD EPYC), summing to 4.3 min.", "BoltzTraP2, band interpolation and Boltzmann transport, 3 runs (10 atoms, 19 bands): from 21 s (112 irreducible k-points) to 29 s (306 irreducible k-points) on 4 vCPUs (AMD EPYC), summing to 71 s.", "Together these used 74 vCPU-minutes."]}}